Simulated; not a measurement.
{"formula": "ScInO", "space_group": "R-3m", "property": "optical response and colour of a metal", "method": {"name": "r²SCAN", "program": "dft", "known_error": "In our tests on 21 metals, its reflectance near 633 nm missed the measured one by 4 percentage points in the median, but by 19 to 28 in copper, TiN and AuAl₂, and in an earlier test by 38 in VN."}, "notes": ["The spectrum is that of independent particles, without local fields or spin–orbit coupling. The free electrons' damping isn't calculated, but taken as 0.1 eV. The transitions between bands are smeared by 0.1 eV, and their lifetimes, which would smooth peaks and dips, are left out.", "A reflectance is a flat surface's at normal incidence, and the colour is that of its mirror reflection in daylight. They and ε are means over polarisations. The film is free-standing and has that mean ε, and the sunlight is AM1.5G. The sphere is far smaller than the wavelength, and a value for a range is a mean over photon energy. The dip is the lowest clear local minimum from 390 to 750 nm, and its place is only rough.", "The lowest plasmon is taken as the first energy at which ε₁ rises through zero with an ε₂ under 2, or under 5 if that zero is sharp. The strongest peak of energy loss can lie far higher. Over 8 eV ε₁ often grazes zero, so the plasmon can be many eV wide, and another zero could have counted. Its energy hasn't been tested against measurement."], "values": {"unscreened_plasma_energy_of_free_electrons_eV": 4.59, "least_unscreened_plasma_energy_over_polarisations_eV": 1.62, "polarisation_of_plasmon_and_onset": "across c", "lowest_plasmon_eV": 12.6, "interband_onset_eV": null, "reflectance_percent": {"450 nm": 62, "550 nm": 55, "633 nm": 56, "650 nm": 58}, "permittivity_at_633_nm": {"ε1": -2.1, "ε2": 15}, "dip_in_reflectance": {"wavelength_nm": 540, "reflectance_percent": 55}, "interband_ε2": {"0.5 eV": 43, "0.75 eV": 28, "1 eV": 13, "1.25 eV": 12, "1.5 eV": 31, "2 eV": 15, "3 eV": 9.4, "5 eV": 4.5}, "plasmonic_quality_−ε1/ε2_at_633_nm": 0.14, "colour_CIELAB": {"L*": 79, "a*": 3, "b*": -5, "C*": 6}, "sunlight_absorbed_by_an_opaque_piece_percent": 39, "daylight_through_a_10_nm_film_percent": 27, "width_of_hyperbolic_range_eV": 0.64, "absorption_of_a_small_sphere_in_water_um2_per_um3": {"400 to 700 nm": 17, "700 to 1350 nm": 4.7}, "mean_interband_ε2_from_800_to_2500_nm": 22}, "structure": {"cell": {"a": 3.458, "c": 30.634}, "sites": [["Sc", "6c", 0, 0, 0.1223], ["In", "6c", 0, 0, 0.3719], ["O", "6c", 0, 0, 0.1951]], "relaxed_in": "r²SCAN", "starting_structure": "a calculated one from the Alexandria database"}, "ground_state": {"method": "r²SCAN", "program": "dft", "energy_above_hull_meV_per_atom": 102, "magnetic_order": "none"}, "notes_on_the_results": {"notes": ["The free electrons' plasma energy is 4.59 eV (5.5 across c and 1.6 along c). The plasmon is given for light polarised across c, where the crystal conducts best. That polarisation's ε₁ first rises through zero at 1.32 eV, but with an ε₂ of 16 that is too damped to count as a plasmon. The lowest zero that is sharp, or has little loss, is the plasmon at 12.60 eV.", "Up to 8 eV, the mean ε₂ of the transitions between bands has a local peak of 31 at 1.6 eV. For light polarised across c, the ε₂ of the transitions between bands is already over 1 at 0.3 eV, the lowest energy that is looked at, so no onset is given. A clear window, in which it stays under 1 just above the plasmon, is looked for only where the plasmon lies under 5 eV.", "At 633 nm, by axis, ε is −7.1 + 14i across c and 8.1 + 18i along c. Depending on the polarisation, it reflects 60% across c and 47% along c, a contrast of 13 points.", "The absorption of a small sphere of it in water has no strong, clear peak between 0.5 and 5 eV, but rises to 115 μm² per μm³ by 5 eV. The sphere's plasmon needs ε₁ near −3.5 and a small ε₂.", "From 0.54 eV to 1.18 eV the crystal is hyperbolic: ε₁ is negative for one polarisation and positive for another, and in both larger in size than ε₂. The loss matters least at 1.05 eV, where ε is −26 + 14i across c and 21 + 12i along c. Its lower end is set by the positive ε₁, and just beyond it ε is 14 + 14i along c. Its upper end is set by the negative ε₁, and just beyond it ε is −12 + 12i across c."]}, "run_times": {"this_property": ["r²SCAN single point with independent-particle optics (6 atoms, 675 k-points, 42 empty bands): 10 min on 4 vCPUs (AMD EPYC)."]}}